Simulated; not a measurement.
{"formula": "K4Fe3F12", "space_group": "C2/m", "property": "magnetic ordering temperature, exchange couplings and magnons", "method": {"name": "r²SCAN+U (U = 2.5 eV on Fe) fit to collinear orders' energies, with a classical Monte Carlo", "program": "The DFT code and UppASD 6.0.2", "known_error": "On oxides and fluorides with a U it was mostly too low, and came within a quarter of the measured ordering temperature for 7 of 9 in our first test but only 1 of 11 in a second, where it gave 0.1 to 2 times the measured one, and it was far too high for a ferromagnetic iodide."}, "notes": ["These values belong to the calculated collinear order, which may well not be the real one, and another order would have others.", "The couplings are from the energies of collinear orders, with the relaxed crystal held. 24 runs were made, in cells of up to 38 atoms. The k-meshes have 16 to 32 points.", "The model leaves out anisotropy, which can hold a collinear order against a small gain.", "The Curie–Weiss temperature is much rougher than an ordering temperature, and can have the wrong sign where couplings compete.", "A coupling's neighbours are the number of such pairs that an atom of its first site has, on average.", "With a U the couplings and magnons may still be too strong. Classical spins order too low, which can hide that in the temperature.", "An element's sites are numbered as they come in the structure.", "The remaining notes are on the crystal's structure and ground state.", "In our tests on five chlorides and bromides, the gap in r²SCAN with a U was up to 1.5 eV too narrow. We have tested no fluoride, whose gap may be several eV too narrow.", "r²SCAN+U can choose the wrong magnetic order, or give one to a crystal that really has none.", "With a U, an order of the d orbitals can distort a crystal far more than it really does."], "caution": "Some of these results are doubtful; see the notes after them.", "structure": {"cell": {"a": 9.963, "b": 5.758, "c": 9.838, "beta": 109.31}, "sites": [["K", "4i", 0.1392, 0, 0.4152], ["K", "4i", 0.2854, 0, 0.8628], ["Fe", "2a", 0, 0, 0], ["Fe", "4i", 0.42, 0, 0.2568], ["F", "4i", 0.2177, 0, 0.1217], ["F", "4i", 0.3838, 0, 0.6419], ["F", "8j", 0.0438, 0.2611, 0.8792], ["F", "8j", 0.1274, 0.2553, 0.6415]], "relaxed_in": "r²SCAN+U (U = 2.5 eV on Fe)", "starting_structure": "a measured one from the Crystallography Open Database"}, "values": {"curie_temperature_K": null, "mean_field_temperature_K": 190, "curie_weiss_temperature_K": -179, "model_keeps_the_order": false, "magnon_bandwidth_meV": null, "mean_spins_with_what_they_induce_μB": {"Fe1": 4.0, "Fe2": 5.0}, "chief_couplings": [{"pair": "Fe1–Fe2", "distance_Å": 4.08, "neighbours": 4, "spins": "opposed", "J_meV": -12.5}, {"pair": "Fe1–Fe2", "distance_Å": 4.11, "neighbours": 2, "spins": "opposed", "J_meV": -11.1}, {"pair": "Fe1–Fe2", "distance_Å": 7.03, "neighbours": 2, "spins": "opposed", "J_meV": 0.02}, {"pair": "Fe2–Fe2", "distance_Å": 4.52, "neighbours": 1, "spins": "parallel", "J_meV": -0.13}, {"pair": "Fe2–Fe2", "distance_Å": 5.76, "neighbours": 6, "spins": "parallel", "J_meV": -0.26}, {"pair": "Fe2–Fe2", "distance_Å": 5.78, "neighbours": 1, "spins": "parallel", "J_meV": -0.5}, {"pair": "Fe2–Fe2", "distance_Å": 5.83, "neighbours": 2, "spins": "parallel", "J_meV": -0.42}, {"pair": "Fe2–Fe2", "distance_Å": 7.31, "neighbours": 2, "spins": "parallel", "J_meV": 0.01}, {"pair": "Fe2–Fe2", "distance_Å": 8.16, "neighbours": 2, "spins": "parallel", "J_meV": -0.09}, {"pair": "Fe1–Fe1", "distance_Å": 5.76, "neighbours": 2, "spins": "parallel", "J_meV": -0.2}, {"pair": "Fe1–Fe1", "distance_Å": 5.76, "neighbours": 4, "spins": "parallel", "J_meV": -0.06}]}, "measured": ["The measured magnetic order is ferrimagnetic, with Fe²⁺ spins roughly antiparallel to Fe³⁺ spins, at 10 K, by magnetisation and neutron diffraction, on a powder (Kim et al., Inorganic Chemistry, 2015).", "The measured Curie temperature is 120 K, by magnetisation and neutron diffraction, on a powder (Kim et al., Inorganic Chemistry, 2015).", "A real order can be non-collinear, or repeat over a longer distance than any of the few arrangements that are calculated."], "ground_state": {"method": "r²SCAN+U", "program": "dft", "energy_above_hull_meV_per_atom": 0, "magnetic_order": "ferrimagnetic", "kind_of_order_is_decided_in_this_method": false}, "notes_on_the_results": {"notes": ["They are fitted to E = −Σ J e·e over pairs of unit vectors, so a positive J favours parallel spins. There are 15 couplings, out to 8.2 Å, which take in those of longer bonds. Of the couplings, 3 are too small to tell from none, and taken as none. The fit has no separate term for 2 bonds within that reach. The fit misses the energies by 0.01 meV per spin, where those energies span 48 meV per spin.", "All of one atom's couplings add up to: Fe1 +71.3, Fe2 +32.7 meV. In such a sum each counts as positive where it favours this order. In the model, parallel spins lie 48 meV per spin above this order, with the structure held.", "Cooled in UppASD, the model ends in another collinear order, 0.07 meV per spin below this order. That gain is 0.3% of the cooled state's energy. In that state the Fe2–Fe2 pairs at 4.52 Å that are parallel in this order have a mean cosine of −1.00, and the Fe2–Fe2 pairs at 7.31 Å that are parallel in this order have a mean cosine of −1.00.", "In a classical Monte Carlo (UppASD) the cooled state orders at 81 K, against 190 K in mean field. Since that state isn't the collinear order that was calculated, only the mean-field figure, which is nearly the same for both, is given as a value. In one direction its order has next to no stiffness, since its layers or chains are hardly coupled or since couplings cancel, and a lone layer or chain of such spins never quite orders. So the Monte Carlo's figure is only an estimate: the temperature at which the order spreads across the finite sample that was simulated, or across one of its layers. Whether and where the real crystal orders would depend on its anisotropy and on quantum fluctuations, which are left out. In a ferrimagnet the Curie–Weiss temperature describes only the susceptibility far above the transition, and says little about the transition itself.", "With the same couplings, quantum spins that all had one S would have mean-field and Curie–Weiss temperatures (S + 1)/S times as large as these classical ones. But the model's moments differ in size, and if the real spins do too, no such factor holds.", "The remaining notes are on the crystal's structure and ground state.", "The crystal's structure is within 0.1 Å of space group R-3m.", "The crystal's relaxation began in space group R-3m with 19 atoms in the primitive cell, and didn't keep that symmetry.", "The magnetic order is undecided, since the lowest states are too close to rank with confidence."]}, "run_times": {"this_property": ["r²SCAN+U single point, 3 runs (19 atoms, 32 k-points, spin-polarised): 20 to 27 s each on 4 vCPUs (AMD EPYC), summing to 72 s.", "r²SCAN+U single point, 21 runs (38 atoms, 16 k-points, spin-polarised): 10 to 32 s each on 16 vCPUs (AMD EPYC), summing to 6.8 min.", "UppASD, classical Heisenberg Monte Carlo temperature scan with the model's ground state (3 spins and 25 couplings per cell, supercells of some thousands of spins): 68 s on 16 vCPUs (AMD EPYC).", "Together these used 2.2 vCPU-hours."]}}